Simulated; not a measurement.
{"material": "amorphous La₀.₉Ti₀.₁O₁.₅₅ on 4H-SiC", "family": "amorphous insulators on GaN and silicon carbide", "design": {"channel": "4H-SiC", "host": "La", "guest": "Ti", "share": 0.1, "nitrogen": 0}, "what": "one cell of amorphous La₀.₉Ti₀.₁O₁.₅₅", "formula": "La32Ti4O56", "method": "Quenched from the melt with the learned potential PET-MAD, which also gave the vibrations, and relaxed with its cell in r²SCAN (our DFT code). The gap with vibrations is from one snapshot, so its difference from the gap at rest is noisy. A gap is at Γ. It passes over one filled level for every 20 anions, and up to as many empty ones that are spread over fewer than ten atoms. The optical permittivity is from r²SCAN in VASP.", "check_against_measurements": {"summary": "Barriers for holes were compared with 18 photoemission values from three groups, mostly of simple oxides on GaN. A change of insulator within one group's values was 0.63 eV off, against 1.03 eV for predicting no change, but among the metal oxides alone it was hardly better than predicting no change. Barriers for electrons failed the same check (1.6 eV off, no better than no change), and oxynitrides, the interface's own dipole and the other properties are unchecked.", "properties": {"barrier for holes": {"bar": "missed, with an error in a change of 0.63 eV, where 0.5 was allowed and predicting no change gives 1.03", "least_change_taken_as_resolved": "0.65 eV"}}, "failed": {"barrier for electrons": "an error in a change of 1.63 eV, against a bar of 0.50 and 1.60 for predicting no change"}}, "known_limit": "Against 12 measured cases on GaN and SiC, ten of this method's conduction edges were within about 0.8 eV, as often high as low. MgO's was about 3 eV too low, and that of an oxide of Al and Ti 1.5 eV too high. So a change in the barrier for electrons between insulators was no better than predicting none.", "caveats": ["By our own rule, a cell is partly crystallised if its cations' strongest Bragg peak is over half a perfect crystal's. Glassy ones have 0.15 to 0.4 of it, and some lie between.", "The hybrid's gaps of these glasses can miss those of real films by about 2 eV either way. Silica's is 9.9 eV against a measured 8.9 (Afanas'ev and Stesmans, 2000), and MgO's barriers on GaN are 2.3 eV for holes and 0.1 for electrons, against a measured 1.2 and 2.8 (Supardan and colleagues, 2019)."], "quench_ps": 13.8, "partly_crystallised": true, "density_g_cm3": 6.184, "optical_permittivity_zz": 4.426, "gap_ev": {"r2scan": 3.895, "hse06": 4.895, "dielectric_dependent_pbe0": 5.43, "dielectric_dependent_pbe0_with_vibrations": 5.351}, "cations": {"La": {"anions_around": 6.719, "median_bond_angstrom": 2.478}, "Ti": {"anions_around": 5.25, "median_bond_angstrom": 1.901}}, "largest_force_left_ev_angstrom": 0.05, "structure_from_learned_potential": {"lattice_angstrom": [[11.405, 0.0, 0.0], [0.0, 11.405, 0.0], [0.0, 0.0, 11.405]], "sites_fractional": [["O", 0.8267, 0.6837, 0.5608], ["O", 0.4794, 0.7122, 0.487], ["Ti", 0.4502, 0.6493, 0.0861], ["La", 0.0207, 0.0388, 0.9146], ["O", 0.8556, 0.2331, 0.4692], ["La", 0.5421, 0.8033, 0.3233], ["La", 0.9582, 0.5475, 0.6498], ["La", 0.4519, 0.3562, 0.0283], ["O", 0.1844, 0.0411, 0.2957], ["O", 0.285, 0.8776, 0.5028], ["O", 0.4082, 0.7843, 0.9886], ["O", 0.5117, 0.4998, 0.1714], ["O", 0.759, 0.043, 0.3146], ["La", 0.2658, 0.6604, 0.4697], ["La", 0.732, 0.4358, 0.8555], ["O", 0.555, 0.5703, 0.9394], ["O", 0.4413, 0.1925, 0.2392], ["O", 0.8214, 0.512, 0.0315], ["O", 0.1036, 0.3567, 0.6161], ["La", 0.1403, 0.3733, 0.8444], ["La", 0.078, 0.3757, 0.37], ["O", 0.3376, 0.5603, 0.9804], ["O", 0.4504, 0.4538, 0.5258], ["Ti", 0.7919, 0.3922, 0.4372], ["O", 0.6688, 0.4944, 0.399], ["O", 0.2064, 0.9959, 0.0147], ["O", 0.92, 0.4898, 0.431], ["La", 0.3643, 0.0678, 0.3996], ["O", 0.6295, 0.0233, 0.094], ["O", 0.1392, 0.1663, 0.7595], ["La", 0.6325, 0.598, 0.5747], ["O", 0.977, 0.8956, 0.2423], ["O", 0.7586, 0.7427, 0.2835], ["O", 0.6374, 0.7924, 0.6959], ["O", 0.8248, 0.6208, 0.7939], ["La", 0.9809, 0.0678, 0.357], ["La", 0.1853, 0.8598, 0.2006], ["O", 0.086, 0.2452, 0.991], ["O", 0.5911, 0.729, 0.1181], ["O", 0.2895, 0.3697, 0.1496], ["La", 0.118, 0.9085, 0.6142], ["Ti", 0.1924, 0.2202, 0.5863], ["O", 0.0245, 0.4634, 0.1852], ["O", 0.2763, 0.9046, 0.7515], ["La", 0.7046, 0.0688, 0.5042], ["La", 0.5129, 0.3056, 0.6354], ["La", 0.2248, 0.7426, 0.8743], ["O", 0.9171, 0.9198, 0.5167], ["O", 0.8598, 0.0491, 0.7638], ["La", 0.9147, 0.3168, 0.0924], ["La", 0.4373, 0.982, 0.0617], ["La", 0.2135, 0.1826, 0.1411], ["O", 0.8681, 0.0941, 0.0335], ["La", 0.193, 0.5566, 0.1587], ["La", 0.4183, 0.3903, 0.3425], ["La", 0.9362, 0.7369, 0.3946], ["O", 0.3898, 0.664, 0.7462], ["O", 0.0878, 0.1134, 0.5379], ["La", 0.6086, 0.7757, 0.8973], ["O", 0.3814, 0.1725, 0.9916], ["La", 0.9393, 0.6658, 0.9564], ["La", 0.697, 0.1039, 0.9003], ["O", 0.3681, 0.687, 0.2164], ["La", 0.8419, 0.8341, 0.7033], ["La", 0.3227, 0.0883, 0.8203], ["La", 0.4497, 0.86, 0.6368], ["La", 0.7944, 0.9084, 0.1472], ["O", 0.6597, 0.285, 0.0132], ["O", 0.781, 0.3486, 0.2615], ["O", 0.1186, 0.7256, 0.0493], ["La", 0.9044, 0.2295, 0.6716], ["O", 0.133, 0.7068, 0.3204], ["O", 0.7965, 0.8342, 0.9483], ["La", 0.647, 0.1914, 0.2233], ["O", 0.9278, 0.365, 0.8184], ["O", 0.2529, 0.2577, 0.4381], ["O", 0.5228, 0.9795, 0.8502], ["O", 0.687, 0.2342, 0.7399], ["La", 0.7093, 0.5513, 0.2], ["O", 0.0295, 0.2266, 0.2404], ["O", 0.0867, 0.5725, 0.8354], ["O", 0.5669, 0.4838, 0.7367], ["O", 0.586, 0.2197, 0.4509], ["O", 0.3678, 0.3856, 0.8178], ["O", 0.0303, 0.8445, 0.8078], ["O", 0.3465, 0.1599, 0.6273], ["Ti", 0.4373, 0.5359, 0.8254], ["O", 0.0879, 0.7019, 0.5709], ["O", 0.5405, 0.959, 0.4745], ["O", 0.778, 0.4201, 0.6013], ["O", 0.2419, 0.4941, 0.3573], ["O", 0.4024, 0.9278, 0.2514]]}, "structure_after_r2scan": {"lattice_angstrom": [[11.186, 0.033, -0.145], [0.033, 11.42, -0.1], [-0.145, -0.1, 11.633]], "sites_fractional": [["O", 0.8256, 0.6837, 0.5635], ["O", 0.476, 0.7106, 0.4829], ["Ti", 0.4563, 0.6504, 0.0758], ["La", 0.0227, 0.036, 0.9191], ["O", 0.8556, 0.2342, 0.4669], ["La", 0.5375, 0.8002, 0.3221], ["La", 0.9575, 0.5467, 0.6534], ["La", 0.4517, 0.3588, 0.0257], ["O", 0.1869, 0.0444, 0.2997], ["O", 0.2804, 0.8769, 0.5065], ["O", 0.4156, 0.779, 0.9726], ["O", 0.5136, 0.5054, 0.1674], ["O", 0.7557, 0.0417, 0.3108], ["La", 0.2662, 0.6537, 0.482], ["La", 0.7305, 0.4335, 0.8585], ["O", 0.554, 0.5656, 0.9376], ["O", 0.4376, 0.2067, 0.2433], ["O", 0.8205, 0.5141, 0.0324], ["O", 0.0992, 0.3606, 0.6162], ["La", 0.1407, 0.371, 0.8517], ["La", 0.0799, 0.3821, 0.3682], ["O", 0.3352, 0.5592, 0.9732], ["O", 0.4465, 0.4573, 0.5298], ["Ti", 0.7883, 0.3897, 0.4362], ["O", 0.6557, 0.4864, 0.3952], ["O", 0.209, 0.9914, 0.0277], ["O", 0.9141, 0.4906, 0.4303], ["La", 0.3719, 0.0776, 0.403], ["O", 0.6288, 0.0228, 0.0893], ["O", 0.1426, 0.1736, 0.7587], ["La", 0.6294, 0.5955, 0.5754], ["O", 0.9761, 0.8952, 0.2503], ["O", 0.7563, 0.7409, 0.2894], ["O", 0.6349, 0.7871, 0.6942], ["O", 0.8155, 0.6216, 0.7962], ["La", 0.985, 0.0731, 0.3568], ["La", 0.1852, 0.8588, 0.21], ["O", 0.0846, 0.2392, 0.9912], ["O", 0.5982, 0.7319, 0.1115], ["O", 0.2843, 0.3718, 0.1314], ["La", 0.1194, 0.9143, 0.6162], ["Ti", 0.1917, 0.2245, 0.5886], ["O", 0.0237, 0.4667, 0.187], ["O", 0.2751, 0.9094, 0.7556], ["La", 0.7082, 0.0646, 0.4967], ["La", 0.5133, 0.306, 0.6348], ["La", 0.2213, 0.7414, 0.8719], ["O", 0.9094, 0.9245, 0.5187], ["O", 0.8629, 0.0501, 0.7667], ["La", 0.9141, 0.3132, 0.0951], ["La", 0.4345, 0.9682, 0.0553], ["La", 0.2196, 0.1812, 0.1433], ["O", 0.8718, 0.0892, 0.0371], ["La", 0.1972, 0.5593, 0.1593], ["La", 0.4344, 0.3982, 0.3454], ["La", 0.9362, 0.7401, 0.4021], ["O", 0.3771, 0.6562, 0.7394], ["O", 0.0851, 0.1151, 0.5409], ["La", 0.6171, 0.766, 0.8914], ["O", 0.3905, 0.1676, 0.9934], ["La", 0.9385, 0.6652, 0.9563], ["La", 0.6966, 0.1022, 0.9017], ["O", 0.3701, 0.6994, 0.1994], ["La", 0.8423, 0.8365, 0.7018], ["La", 0.3318, 0.0945, 0.8173], ["La", 0.4497, 0.8633, 0.6377], ["La", 0.7921, 0.904, 0.1491], ["O", 0.6668, 0.2841, 0.0159], ["O", 0.7787, 0.3449, 0.2615], ["O", 0.1193, 0.7272, 0.05], ["La", 0.9022, 0.2286, 0.6713], ["O", 0.1347, 0.7053, 0.3281], ["O", 0.8007, 0.8359, 0.951], ["La", 0.643, 0.1883, 0.216], ["O", 0.9278, 0.366, 0.8136], ["O", 0.2502, 0.2612, 0.4452], ["O", 0.5271, 0.9786, 0.8428], ["O", 0.684, 0.2376, 0.7464], ["La", 0.7162, 0.5494, 0.203], ["O", 0.0325, 0.2292, 0.2417], ["O", 0.0843, 0.5713, 0.8349], ["O", 0.565, 0.4866, 0.7366], ["O", 0.5738, 0.2143, 0.4541], ["O", 0.369, 0.3783, 0.8144], ["O", 0.0285, 0.8419, 0.8098], ["O", 0.3492, 0.1559, 0.6265], ["Ti", 0.4314, 0.5326, 0.8215], ["O", 0.0864, 0.7028, 0.5774], ["O", 0.5416, 0.9551, 0.4778], ["O", 0.7727, 0.4176, 0.5966], ["O", 0.2514, 0.4951, 0.352], ["O", 0.4104, 0.939, 0.2497]]}, "run_times": ["r²SCAN and HSE06 on the channel's crystal in our DFT code (8 atoms): 8 s on 16 vCPUs (Intel Xeon).", "melt, quench and vibrations of the glass with PET-MAD, 6 runs (92 atoms): 1,781 to 1,910 s each on 4 vCPUs (AMD EPYC).", "r²SCAN relaxation of the glass in our DFT code, 6 runs (92 atoms): 167 to 620 s each on 16 vCPUs (AMD EPYC).", "levels of the glass in our DFT code, once with HSE06 and twice with dielectric-dependent PBE0, 6 runs (92 atoms): 241 to 458 s each on 16 vCPUs (AMD EPYC, Intel Xeon).", "melt and quench of the insulator on the channel with PET-MAD, 10 runs (264 atoms): 790 to 2,253 s each on 16 vCPUs (AMD EPYC, Intel Xeon).", "r²SCAN relaxation of the stack in our DFT code, 10 runs (360 atoms): 262 to 537 s each on 16 vCPUs (Intel Xeon)."]}